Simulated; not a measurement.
{"subject": "A step of wet etching: the Si–N bond of Si(NH₂)(OH)₂–NH₂, attacked in water by HF with H₃PO₄, with 3 further water molecules", "context": "The cluster is a free molecule that stands for one site of silicon nitride, with no lattice to hold it. The etchant is met in hot phosphoric acid with a fluoride. Clusters and etchants are crossed systematically, so this needn't be a workable etch, and one step's rate isn't a film's etch rate.", "cluster_smiles": "N[Si:1](O)(O)[NH2:2]", "etchant_smiles": "[FH:3].OP(O)(O)=O", "numbered_atoms": "1 is the centre, 2 leaves it, and 3 or an atom like it attacks. Protons on N, O, S and halogens are free to move, so the names are of the starting forms.", "total_charge": 0, "method": {"search": "A learned potential (OrbMol-v2), with a correction for the solvent that we fitted to DFT, searched at random for the complexes, intermediates and saddles, with protons passing directly or by way of the other molecules. It kept only paths on which the named etchant breaks the named bond, though a water may bind the centre too, and which leave the cluster's other bonds whole. So an attack by another of the molecules, on another bond or on a capping group may be faster. Most of that search ran on a quicker network that we taught to copy the potential, which then refined the lowest. All structures are closed shells, so no path by way of radicals, or of the solid's own electrons and holes, was searched.", "structures_and_vibrations": "B3LYP-D4 in PySCF, in a C-PCM continuum of water with SMD's radii (but at least 2 Å for metals), then converged the lowest candidates, followed each saddle downhill to both its ends by relaxations in short steps, and gave the vibrations, by differences of its forces. Its basis is def2-SVP on H to F, and def2-TZVP on heavier atoms without the main groups' f functions, with diffuse functions on N, chalcogens and halogens. Every structure, vibration and energy here is from DFT or beyond. ", "energies": "Final energies are single points by PySCF, in the def2-TZVPD basis with density fitting, in SMD's continuum of water at 25 °C, with SMD18's radii for Br and I and at least 2 Å for each metal. Elements past Kr have def2's scalar-relativistic core potentials, and there is no other relativity, no spin–orbit coupling and no counterpoise correction. The second continuum is C-PCM, with 1.2 times the van der Waals radii (1.32 Å for H, and at least 2.4 Å for metals) and no surface tensions. The values in a vacuum are on the same structures. There most ions with two or more negative charges don't bind their last electrons, which only the basis holds in. CCSD(T) is a composite estimate of its basis limit in a vacuum, with ωB97M-V's solvation energy added: Hartree–Fock in quadruple zeta, MP2's correlation extrapolated from triple and quadruple zeta (both by PySCF), and Psi4's DLPNO-CCSD(T) less its local MP2 in triple zeta, with its normal cut-offs, but for a tight one on pairs and looser ones on triples. The bases are jun-cc-pV(n+d)Z for H, B to F and Al to Cl, cc-pwCVnZ for the d block, and aug-cc-pwCVnZ less its highest diffuse shell for the heavier p block, with core potentials from Cu on. The d block's outer cores and the heavier p block's d shells are correlated, and other cores are frozen. On 14 small reactions of ours, the local approximation was 0.014 eV (0.6% of their mean size) from canonical CCSD(T) on average, and at most 0.04 eV (3%), and bound every complex a little too weakly.", "charges_and_bond_orders": "Charges, Wiberg's bond orders (both in intrinsic atomic orbitals) and frontier levels are ωB97M-V's in SMD. Atoms are numbered by their lines in that point's own structure, and angles are in degrees.", "free_energies": "A free energy adds to each method's energy the zero-point and thermal terms of a rigid rotor and harmonic oscillator, with Grimme's free-rotor entropy for soft modes, at 1 mol/L. Each state is the lowest arrangement that was found for it, with no symmetry number or entropy of conformers, so values are for one bond. Changes of conformer and of hydrogen bonds, the moves of protons away from an intermediate's centre or within the reactants' and products' complexes, and a metal's uptake of water are all taken to be fast.", "barriers_and_rates": "The barrier is the largest rise in free energy along the path, from the separate reactants, their complex, or any intermediate that is reached before that rise's top. B3LYP-D4, with estimated thermal terms, judges which minima off the path are so reached. But where such a minimum seemed deep enough to raise the barrier, and its way in lay within about 30 kJ/mol of that top, ωB97M-V at 25 °C settles it for all methods. Every method's barrier is along the path that is lowest by ωB97M-V, which needn't be its own lowest. Rates are Eyring's, with no tunnelling or recrossing. The continuum is that of pure water at 25 °C at every temperature, which is a rough stand-in for a hot or concentrated bath, and its own entropy is counted in the energy. Bringing molecules together costs a gas's entropy here, so a barrier from the separate reactants probably grows too fast with temperature, by roughly 15 kJ/mol in 100 K, and these rates give no reliable activation energy."}, "known_errors": "These calculations missed their check against measurements, in every method. On 31 measured rates of molecules in water, ωB97M-V's barriers are 13 kJ/mol (17%) off on average, which is over a hundredfold in rate. It orders 49 of 53 clearly different pairs of molecules' rates rightly, but its differences are about as far off as the measured ones are large. Against 19 etch rates of Si, Ge and their compounds, each taken as one site's barrier, it's 27 kJ/mol (30%) off, and orders only 16 of 21 clear pairs rightly, so it doesn't predict selectivities. Its 22 activation energies are 30 kJ/mol (51%) too low on average. No molecule tested an oxidation, fluoride's attack on Si, or any bond of Si or Ge but Si–O, and nothing tested HfO₂, ZrO₂, a low-k film or any III–V compound but AlN. For Si–N bonds, ωB97M-V's barriers are 38 kJ/mol (40%) too low on average against six etch rates of silicon nitride, and they wrongly make it faster than silica in dilute HF. In our own tests, three new searches in place of the one, with an earlier and less thorough way of following them up, moved 102 barriers by 4 kJ/mol (6%) on average, 13 of them by over 10, and by at most 26. Converging and vibrating the structures again in a triple-zeta basis on every atom moved 21 smaller cases' barriers by 1.2 kJ/mol (1.4%) on average, and by at most 4. The forces leave out the grid's response. Adding it, on a finer grid, moved 34 structures' free energies by 0.3 kJ/mol on average (0.4% of a typical barrier), and by at most 3.", "separate_reactants": {"about": "The zero of every level is the cluster alone at 1 mol/L, and the etchant together with its waters at 1 mol/L, each in the continuum. That leaves out the coming together of HF and H₃PO₄ from a dilute bath, whose free energy is +3 kJ/mol by ωB97M-V at 1 mol/L, from three waters round each.", "cluster": {"centre": "Si2", "centre's_charge": 1.85, "centre's_neighbours": [{"atoms": "Si2–N3", "group": "NH₂, which leaves", "length_ang": 1.702, "bond_order": 0.83, "charge": -1.07, "hydrogen_bonds_accepted": 0}, {"atoms": "Si2–N1", "group": "NH₂", "length_ang": 1.699, "bond_order": 0.83, "charge": -1.06, "hydrogen_bonds_accepted": 0, "angle_from_the_leaving_atom": 107}, {"atoms": "Si2–O4", "group": "OH", "length_ang": 1.661, "bond_order": 0.71, "charge": -0.93, "hydrogen_bonds_accepted": 0, "angle_from_the_leaving_atom": 106}, {"atoms": "Si2–O5", "group": "OH", "length_ang": 1.656, "bond_order": 0.71, "charge": -0.93, "hydrogen_bonds_accepted": 0, "angle_from_the_leaving_atom": 119}], "highest_filled_eV": -9.861, "lowest_empty_eV": 0.706}, "etchant_with_its_waters": {"molecules": "H₃PO₄ + HF + 3 H₂O", "highest_filled_eV": -11.449}}, "mechanism": "associative: the centre takes a new group, and the bond breaks afterwards", "lowest_path_found": [{"point": "the reactants' complex", "molecules": "SiH₇N₂O₂⁺ + H₂PO₄⁻ + F⁻ + H₃O⁺ + 2 H₂O", "free_energy_at_25_C_kJ_per_mol": {"ωB97M-V": -5.7, "PBE0-D3(BJ)": -19.1, "r²SCAN-D4": -24.1, "LC-ωPBE-D3(BJ)": -12.2, "ωB97M-V in C-PCM": 0.3}, "energy_without_thermal_terms_by_ωB97M-V_kJ_per_mol": -81.5, "centre": "Si2", "centre's_charge": 1.88, "centre's_neighbours": [{"atoms": "Si2–N5", "group": "NH₂, which leaves", "length_ang": 1.701, "bond_order": 0.81, "charge": -1.03, "hydrogen_bonds_accepted": 1}, {"atoms": "Si2–N1", "group": "NH₃", "length_ang": 1.837, "bond_order": 0.53, "charge": -0.8, "hydrogen_bonds_accepted": 0, "angle_from_the_leaving_atom": 113}, {"atoms": "Si2–O3", "group": "OH", "length_ang": 1.611, "bond_order": 0.82, "charge": -0.93, "hydrogen_bonds_accepted": 0, "angle_from_the_leaving_atom": 107}, {"atoms": "Si2–O4", "group": "OH", "length_ang": 1.607, "bond_order": 0.84, "charge": -0.93, "hydrogen_bonds_accepted": 0, "angle_from_the_leaving_atom": 113}]}, {"point": "saddle 1", "what": "Between the two ends of its descents, Si2–O11 forms.", "unstable_mode_per_cm": "70i", "that_mode_mostly_changes": ["Si2–O11"], "free_energy_at_25_C_kJ_per_mol": {"ωB97M-V": 1.8, "PBE0-D3(BJ)": -3.1, "r²SCAN-D4": -10.4, "LC-ωPBE-D3(BJ)": -2.5, "ωB97M-V in C-PCM": 5.6}, "energy_without_thermal_terms_by_ωB97M-V_kJ_per_mol": -72.8, "centre": "Si2", "centre's_charge": 1.88, "centre's_neighbours": [{"atoms": "Si2–N5", "group": "NH₃, which leaves", "length_ang": 1.839, "bond_order": 0.56, "charge": -0.79, "hydrogen_bonds_accepted": 0}, {"atoms": "Si2–N1", "group": "NH₃", "length_ang": 1.81, "bond_order": 0.58, "charge": -0.82, "hydrogen_bonds_accepted": 0, "angle_from_the_leaving_atom": 97}, {"atoms": "Si2–O3", "group": "OH", "length_ang": 1.602, "bond_order": 0.86, "charge": -0.92, "hydrogen_bonds_accepted": 0, "angle_from_the_leaving_atom": 100}, {"atoms": "Si2–O4", "group": "OH", "length_ang": 1.586, "bond_order": 0.9, "charge": -0.93, "hydrogen_bonds_accepted": 0, "angle_from_the_leaving_atom": 101}, {"atoms": "Si2–O11", "group": "O(P)", "length_ang": 2.654, "bond_order": 0.11, "charge": -1.05, "hydrogen_bonds_accepted": 1, "angle_from_the_leaving_atom": 169}]}, {"point": "intermediate 1", "what": "an adduct", "molecules": "SiH₉PN₂O₆ + HF + 3 H₂O", "free_energy_at_25_C_kJ_per_mol": {"ωB97M-V": -75.1, "PBE0-D3(BJ)": -80.2, "r²SCAN-D4": -83.9, "LC-ωPBE-D3(BJ)": -82.3, "ωB97M-V in C-PCM": -72.8}, "energy_without_thermal_terms_by_ωB97M-V_kJ_per_mol": -158.9, "centre": "Si2", "centre's_charge": 1.85, "centre's_neighbours": [{"atoms": "Si2–N5", "group": "NH₃, which leaves", "length_ang": 1.953, "bond_order": 0.47, "charge": -0.77, "hydrogen_bonds_accepted": 0}, {"atoms": "Si2–N1", "group": "NH₃", "length_ang": 1.932, "bond_order": 0.46, "charge": -0.76, "hydrogen_bonds_accepted": 0, "angle_from_the_leaving_atom": 178}, {"atoms": "Si2–O3", "group": "OH", "length_ang": 1.646, "bond_order": 0.75, "charge": -0.91, "hydrogen_bonds_accepted": 1, "angle_from_the_leaving_atom": 93}, {"atoms": "Si2–O4", "group": "OH", "length_ang": 1.652, "bond_order": 0.75, "charge": -0.91, "hydrogen_bonds_accepted": 0, "angle_from_the_leaving_atom": 93}, {"atoms": "Si2–O11", "group": "O(P)", "length_ang": 1.674, "bond_order": 0.64, "charge": -0.99, "hydrogen_bonds_accepted": 0, "angle_from_the_leaving_atom": 90}], "imaginary_modes_counted_as_real_per_cm": ["4i"]}, {"point": "saddle 2", "what": "Between the two ends of its descents, Si2–F6 forms, H23 moves from O12 to O9 and H26 moves from F6 to O12.", "unstable_mode_per_cm": "160i", "that_mode_mostly_changes": ["Si2–F6", "O12–H26", "F6–H26"], "free_energy_at_25_C_kJ_per_mol": {"ωB97M-V": -30.1, "PBE0-D3(BJ)": -30.9, "r²SCAN-D4": -41.4, "LC-ωPBE-D3(BJ)": -34.9, "ωB97M-V in C-PCM": -18.9}, "energy_without_thermal_terms_by_ωB97M-V_kJ_per_mol": -110.7, "centre": "Si2", "centre's_charge": 1.85, "centre's_neighbours": [{"atoms": "Si2–N5", "group": "NH₃, which leaves", "length_ang": 1.937, "bond_order": 0.46, "charge": -0.76, "hydrogen_bonds_accepted": 0}, {"atoms": "Si2–N1", "group": "NH₃", "length_ang": 1.927, "bond_order": 0.47, "charge": -0.76, "hydrogen_bonds_accepted": 0, "angle_from_the_leaving_atom": 163}, {"atoms": "Si2–O3", "group": "OH", "length_ang": 1.69, "bond_order": 0.67, "charge": -0.94, "hydrogen_bonds_accepted": 0, "angle_from_the_leaving_atom": 89}, {"atoms": "Si2–O4", "group": "OH", "length_ang": 1.654, "bond_order": 0.72, "charge": -0.95, "hydrogen_bonds_accepted": 0, "angle_from_the_leaving_atom": 98}, {"atoms": "Si2–F6", "group": "F", "length_ang": 2.411, "bond_order": 0.14, "charge": -0.6, "hydrogen_bonds_accepted": 1, "angle_from_the_leaving_atom": 82}, {"atoms": "Si2–O11", "group": "O(P)", "length_ang": 1.692, "bond_order": 0.6, "charge": -0.99, "hydrogen_bonds_accepted": 0, "angle_from_the_leaving_atom": 86}], "other_changing_bonds": [{"atoms": "F6–H26", "length_ang": 1.135, "bond_order": 0.41}, {"atoms": "O9–H23", "length_ang": 1.515, "bond_order": 0.19}, {"atoms": "O12–H23", "length_ang": 1.032, "bond_order": 0.64}, {"atoms": "O12–H26", "length_ang": 1.215, "bond_order": 0.41}]}, {"point": "intermediate 2", "what": "an adduct", "molecules": "SiH₁₀PN₂O₆F + 3 H₂O", "free_energy_at_25_C_kJ_per_mol": {"ωB97M-V": -99.6, "PBE0-D3(BJ)": -98.6, "r²SCAN-D4": -105.2, "LC-ωPBE-D3(BJ)": -104.8, "ωB97M-V in C-PCM": -103.8}, "energy_without_thermal_terms_by_ωB97M-V_kJ_per_mol": -187.4, "centre": "Si2", "centre's_charge": 1.83, "centre's_neighbours": [{"atoms": "Si2–N5", "group": "NH₃, which leaves", "length_ang": 1.949, "bond_order": 0.46, "charge": -0.77, "hydrogen_bonds_accepted": 0}, {"atoms": "Si2–N1", "group": "NH₃", "length_ang": 1.948, "bond_order": 0.46, "charge": -0.76, "hydrogen_bonds_accepted": 0, "angle_from_the_leaving_atom": 88}, {"atoms": "Si2–O3", "group": "OH", "length_ang": 1.76, "bond_order": 0.57, "charge": -0.87, "hydrogen_bonds_accepted": 1, "angle_from_the_leaving_atom": 174}, {"atoms": "Si2–O4", "group": "OH", "length_ang": 1.737, "bond_order": 0.59, "charge": -0.89, "hydrogen_bonds_accepted": 1, "angle_from_the_leaving_atom": 90}, {"atoms": "Si2–F6", "group": "F", "length_ang": 1.705, "bond_order": 0.5, "charge": -0.65, "hydrogen_bonds_accepted": 0, "angle_from_the_leaving_atom": 88}, {"atoms": "Si2–O11", "group": "O(P)", "length_ang": 1.788, "bond_order": 0.49, "charge": -0.99, "hydrogen_bonds_accepted": 0, "angle_from_the_leaving_atom": 85}]}, {"point": "saddle 3", "what": "Between the two ends of its descents, Si2–O10 breaks.", "unstable_mode_per_cm": "108i", "that_mode_mostly_changes": ["Si2–O10"], "free_energy_at_25_C_kJ_per_mol": {"ωB97M-V": -44.8, "PBE0-D3(BJ)": -41.4, "r²SCAN-D4": -48.7, "LC-ωPBE-D3(BJ)": -44.8, "ωB97M-V in C-PCM": -37.4}, "energy_without_thermal_terms_by_ωB97M-V_kJ_per_mol": -131.0, "centre": "Si2", "centre's_charge": 1.88, "centre's_neighbours": [{"atoms": "Si2–N5", "group": "NH₃, which leaves", "length_ang": 1.929, "bond_order": 0.48, "charge": -0.77, "hydrogen_bonds_accepted": 0}, {"atoms": "Si2–N1", "group": "NH₃", "length_ang": 1.92, "bond_order": 0.48, "charge": -0.76, "hydrogen_bonds_accepted": 0, "angle_from_the_leaving_atom": 175}, {"atoms": "Si2–O3", "group": "OH", "length_ang": 1.679, "bond_order": 0.68, "charge": -0.94, "hydrogen_bonds_accepted": 0, "angle_from_the_leaving_atom": 90}, {"atoms": "Si2–O4", "group": "OH", "length_ang": 1.697, "bond_order": 0.66, "charge": -0.88, "hydrogen_bonds_accepted": 1, "angle_from_the_leaving_atom": 91}, {"atoms": "Si2–F6", "group": "F", "length_ang": 1.642, "bond_order": 0.57, "charge": -0.62, "hydrogen_bonds_accepted": 0, "angle_from_the_leaving_atom": 92}, {"atoms": "Si2–O10", "group": "O(P)", "length_ang": 2.483, "bond_order": 0.15, "charge": -1.03, "hydrogen_bonds_accepted": 1, "angle_from_the_leaving_atom": 88}]}, {"point": "intermediate 3", "what": "an adduct", "molecules": "SiH₈N₂O₂F⁺ + H₂PO₄⁻ + 3 H₂O", "free_energy_at_25_C_kJ_per_mol": {"ωB97M-V": -85.6, "PBE0-D3(BJ)": -84.9, "r²SCAN-D4": -94.8, "LC-ωPBE-D3(BJ)": -85.1, "ωB97M-V in C-PCM": -73.2}, "energy_without_thermal_terms_by_ωB97M-V_kJ_per_mol": -177.8, "centre": "Si2", "centre's_charge": 1.91, "centre's_neighbours": [{"atoms": "Si2–N5", "group": "NH₃, which leaves", "length_ang": 1.945, "bond_order": 0.46, "charge": -0.76, "hydrogen_bonds_accepted": 0}, {"atoms": "Si2–N1", "group": "NH₃", "length_ang": 1.927, "bond_order": 0.47, "charge": -0.77, "hydrogen_bonds_accepted": 0, "angle_from_the_leaving_atom": 176}, {"atoms": "Si2–O3", "group": "OH", "length_ang": 1.65, "bond_order": 0.73, "charge": -0.89, "hydrogen_bonds_accepted": 1, "angle_from_the_leaving_atom": 88}, {"atoms": "Si2–O4", "group": "OH", "length_ang": 1.635, "bond_order": 0.77, "charge": -0.94, "hydrogen_bonds_accepted": 0, "angle_from_the_leaving_atom": 93}, {"atoms": "Si2–F6", "group": "F", "length_ang": 1.635, "bond_order": 0.59, "charge": -0.6, "hydrogen_bonds_accepted": 0, "angle_from_the_leaving_atom": 87}]}, {"point": "saddle 4", "what": "Between the two ends of its descents, Si2–N5 breaks.", "unstable_mode_per_cm": "181i", "that_mode_mostly_changes": ["Si2–N5"], "free_energy_at_25_C_kJ_per_mol": {"ωB97M-V": -36.8, "PBE0-D3(BJ)": -38.8, "r²SCAN-D4": -49.4, "LC-ωPBE-D3(BJ)": -33.0, "ωB97M-V in C-PCM": -35.7}, "energy_without_thermal_terms_by_ωB97M-V_kJ_per_mol": -106.2, "centre": "Si2", "centre's_charge": 1.97, "centre's_neighbours": [{"atoms": "Si2–N5", "group": "NH₃, which leaves", "length_ang": 3.026, "bond_order": 0.07, "charge": -0.86, "hydrogen_bonds_accepted": 0}, {"atoms": "Si2–N1", "group": "NH₃", "length_ang": 1.815, "bond_order": 0.57, "charge": -0.81, "hydrogen_bonds_accepted": 0, "angle_from_the_leaving_atom": 171}, {"atoms": "Si2–O3", "group": "OH", "length_ang": 1.604, "bond_order": 0.82, "charge": -0.91, "hydrogen_bonds_accepted": 1, "angle_from_the_leaving_atom": 84}, {"atoms": "Si2–O4", "group": "OH", "length_ang": 1.593, "bond_order": 0.86, "charge": -0.93, "hydrogen_bonds_accepted": 0, "angle_from_the_leaving_atom": 79}, {"atoms": "Si2–F6", "group": "F", "length_ang": 1.602, "bond_order": 0.64, "charge": -0.57, "hydrogen_bonds_accepted": 0, "angle_from_the_leaving_atom": 71}]}, {"point": "the products' complex", "molecules": "SiH₆NO₃F + H₂PO₄⁻ + NH₄⁺ + 2 H₂O", "free_energy_at_25_C_kJ_per_mol": {"ωB97M-V": -115.1, "PBE0-D3(BJ)": -113.5, "r²SCAN-D4": -123.3, "LC-ωPBE-D3(BJ)": -115.6, "ωB97M-V in C-PCM": -105.5}, "energy_without_thermal_terms_by_ωB97M-V_kJ_per_mol": -208.8, "centre": "Si2", "centre's_charge": 1.9, "centre's_neighbours": [{"atoms": "Si2–N5", "group": "NH₄, which leaves", "length_ang": 3.921, "bond_order": 0, "charge": -0.61, "hydrogen_bonds_accepted": 0}, {"atoms": "Si2–N1", "group": "NH₃", "length_ang": 1.954, "bond_order": 0.44, "charge": -0.78, "hydrogen_bonds_accepted": 0}, {"atoms": "Si2–O3", "group": "OH", "length_ang": 1.685, "bond_order": 0.68, "charge": -0.88, "hydrogen_bonds_accepted": 1}, {"atoms": "Si2–O4", "group": "OH", "length_ang": 1.664, "bond_order": 0.71, "charge": -0.91, "hydrogen_bonds_accepted": 1}, {"atoms": "Si2–F6", "group": "F", "length_ang": 1.698, "bond_order": 0.52, "charge": -0.64, "hydrogen_bonds_accepted": 0}, {"atoms": "Si2–O14", "group": "OH", "length_ang": 1.678, "bond_order": 0.69, "charge": -0.89, "hydrogen_bonds_accepted": 1}]}], "barrier": {"at_25_C_kJ_per_mol": {"ωB97M-V": 62.8, "PBE0-D3(BJ)": 59.8, "r²SCAN-D4": 56.5, "LC-ωPBE-D3(BJ)": 71.8, "ωB97M-V in C-PCM": 68.1}, "range_over_the_methods_kJ_per_mol": 15.3, "that_range_as_percent_of_ωB97M-V's_barrier": 24, "by_ωB97M-V_it_runs": "from intermediate 2 to saddle 4", "its_parts_by_ωB97M-V_kJ_per_mol": {"energy_in_a_vacuum": 114.3, "the_continuum": -33.1, "zero_point_energy": -12.9, "thermal_enthalpy": 3.0, "minus_T_times_entropy": -8.5}, "the_same_rise_by_the_structures'_B3LYP-D4_kJ_per_mol": 47.4}, "rates": [{"celsius": 25, "barrier_by_ωB97M-V_kJ_per_mol": 62.8, "log10_of_the_rate_per_second_with_1_mol_per_L_of_etchant_with_its_parts_together": {"ωB97M-V": 1.8, "PBE0-D3(BJ)": 2.3, "r²SCAN-D4": 2.9, "LC-ωPBE-D3(BJ)": 0.2, "ωB97M-V in C-PCM": 0.9}}, {"celsius": 80, "barrier_by_ωB97M-V_kJ_per_mol": 61.9, "log10_of_the_rate_per_second_with_1_mol_per_L_of_etchant_with_its_parts_together": {"ωB97M-V": 3.7, "PBE0-D3(BJ)": 4.2, "r²SCAN-D4": 4.5, "LC-ωPBE-D3(BJ)": 2.4, "ωB97M-V in C-PCM": 2.9}}, {"celsius": 160, "barrier_by_ωB97M-V_kJ_per_mol": 60.9, "log10_of_the_rate_per_second_with_1_mol_per_L_of_etchant_with_its_parts_together": {"ωB97M-V": 5.6, "PBE0-D3(BJ)": 6.0, "r²SCAN-D4": 6.2, "LC-ωPBE-D3(BJ)": 4.5, "ωB97M-V in C-PCM": 5.0}}], "net_reaction": {"about": "That bond's reaction with the neutral reagent, between separate molecules in the continuum with no explicit water, each at 1 mol/L but for water, which is pure. Against eight measured equilibria, ωB97M-V's net reactions are 28 kJ/mol (109%) too favourable for the four in which HF replaces a borate's OH, and 6 (47%) off on average for the rest. Against the NBS tables (Wagman et al., J. Phys. Chem. Ref. Data 11, Suppl. 2, 1982), ωB97M-V in SMD hydrates a lone HF 14 kJ/mol (43%) too weakly, and a water 4 kJ/mol (16%) too strongly, which by itself makes the side with HF too high.", "smiles": "F + N[Si](N)(O)O >> N + N[Si](O)(O)F", "free_energy_at_25_C_kJ_per_mol": {"ωB97M-V": -86.0, "PBE0-D3(BJ)": -82.2, "r²SCAN-D4": -90.5, "LC-ωPBE-D3(BJ)": -82.2, "CCSD(T)": -85.8, "ωB97M-V in C-PCM": -88.7}, "energy_without_thermal_terms_by_ωB97M-V_kJ_per_mol": -83.3}, "other_saddles_or_held_points": {"about": "These are the structures' own B3LYP-D4 energies, with no thermal terms, above the reactants' complex. None is on the paths above.", "list": [{"between": ["intermediate 3", "an adduct"], "is_a_saddle": true, "energy_kJ_per_mol": -24.3, "changing_bonds_ang": ["N–H 1.42", "O–H 1.12"]}, {"between": ["the reactants' complex", "an adduct"], "is_a_saddle": true, "energy_kJ_per_mol": 24.6, "changing_bonds_ang": ["Si–F 2.46", "F–H 1.32", "O–H 1.08"]}, {"between": ["the reactants' complex", "intermediate 3"], "is_a_saddle": true, "energy_kJ_per_mol": 30.2, "changing_bonds_ang": ["Si–F 2.61"]}]}, "starts_in_the_search": 8706, "series": ["Si–NH₂, with NH₂ or OH on the centre, in which what changes is the number of OH groups on the centre", "Si(NH₂)(OH)₂–NH₂ with each etchant"], "structures_ang": {"the separate cluster": ["N -1.105 -0.636 -1.033", "Si 0.102 0.155 -0.137", "N -0.211 -0.137 1.510", "O 1.692 -0.255 -0.388", "O 0.032 1.710 -0.703", "H -1.386 -1.586 -0.805", "H -1.252 -0.430 -2.019", "H -1.145 -0.020 1.897", "H 0.505 0.013 2.217", "H 1.991 -1.107 -0.038", "H 0.778 2.294 -0.502"], "the reactants' complex": ["N 1.955 -0.459 2.311", "Si 0.456 -0.911 1.351", "O -0.424 0.438 1.317", "O 1.145 -1.444 0.001", "N -0.484 -2.102 2.121", "F 0.157 -1.257 -2.315", "O -1.696 1.743 -1.665", "P -0.257 2.196 -1.641", "O -0.095 3.623 -2.347", "O 0.635 1.257 -2.564", "O 0.358 2.358 -0.272", "O -2.830 -1.971 0.427", "O -2.184 -0.747 -1.766", "O 2.832 1.678 0.679", "H 2.425 0.337 1.808", "H 2.641 -1.221 2.391", "H -0.135 1.220 0.756", "H 0.731 -1.405 -0.916", "H -0.140 -3.063 2.128", "H -0.912 -1.882 3.022", "H -2.059 -2.072 1.040", "H 1.749 -0.142 3.267", "H -0.490 3.677 -3.235", "H 0.459 0.268 -2.480", "H -3.498 -1.487 0.939", "H -2.436 -1.175 -0.875", "H -2.067 0.274 -1.659", "H -1.231 -1.065 -2.017", "H 3.401 1.366 -0.041", "H 1.996 1.970 0.237"], "saddle 1": ["N 0.228 0.170 1.404", "Si -0.841 -0.755 0.274", "O -2.251 -0.037 0.028", "O -0.062 -1.601 -0.818", "N -1.345 -2.076 1.450", "F 0.971 -1.008 -2.971", "O -2.225 1.606 -1.991", "P -0.745 1.820 -2.178", "O -0.564 3.384 -2.482", "O -0.199 1.129 -3.494", "O 0.090 1.381 -0.996", "O 2.800 -0.808 0.997", "O -1.403 -0.387 3.747", "O 2.637 0.456 -1.409", "H 0.300 1.140 1.067", "H 1.213 -0.212 1.408", "H -2.344 0.630 -0.730", "H 0.361 -1.316 -1.714", "H -0.601 -2.770 1.603", "H -1.585 -1.680 2.383", "H -2.165 -2.598 1.114", "H -0.140 0.176 2.374", "H 0.353 3.650 -2.666", "H 0.284 0.239 -3.322", "H 3.517 -0.418 1.519", "H 2.854 -0.371 0.105", "H -2.160 0.188 3.944", "H -1.080 -0.688 4.611", "H 1.811 0.952 -1.197", "H 2.291 -0.193 -2.060"], "intermediate 1": ["N 0.683 -1.919 -2.143", "Si 1.123 -0.260 -1.256", "O 1.419 -1.125 0.112", "O 2.248 -0.008 -2.440", "N 1.517 1.438 -0.376", "F -4.708 2.542 -1.141", "O -2.426 -0.639 -0.313", "P -1.712 0.719 -0.724", "O -1.258 1.483 0.491", "O -2.629 1.427 -1.688", "O -0.434 0.273 -1.564", "O -0.634 0.362 2.833", "O -0.967 -1.999 1.412", "O 2.043 0.073 2.416", "H 0.381 -1.771 -3.112", "H -0.080 -2.412 -1.669", "H 1.721 -0.674 0.949", "H 2.793 0.791 -2.424", "H 1.564 2.222 -1.037", "H 2.389 1.449 0.161", "H 0.742 1.661 0.269", "H 1.477 -2.566 -2.177", "H -3.839 2.072 -1.344", "H -0.102 -1.922 0.957", "H -0.923 0.837 2.007", "H -1.099 0.780 3.572", "H -0.912 -1.304 2.106", "H -1.912 -1.196 0.356", "H 1.111 0.218 2.715", "H 2.423 -0.551 3.052"], "saddle 2": ["N 1.796 0.624 0.643", "Si 0.619 0.797 -0.873", "O 1.536 2.099 -1.439", "O 1.264 -0.395 -1.820", "N -0.820 1.329 -2.055", "F -0.206 2.657 0.421", "O -1.719 -2.193 0.196", "P -1.414 -0.927 0.954", "O -2.597 -0.168 1.508", "O -0.472 -1.249 2.210", "O -0.583 0.035 0.043", "O -2.288 2.358 1.467", "O 1.794 -2.347 1.284", "O 0.519 -2.937 -1.052", "H 1.888 -0.352 0.962", "H 2.736 0.960 0.420", "H 1.299 2.954 -1.054", "H 0.999 -1.321 -1.617", "H -1.338 2.130 -1.680", "H -0.468 1.610 -2.975", "H -1.501 0.577 -2.198", "H 1.465 1.174 1.442", "H -2.463 1.341 1.491", "H 0.363 -1.736 1.961", "H -2.989 2.751 0.922", "H -1.217 2.521 0.918", "H 2.252 -3.057 1.758", "H 1.477 -2.736 0.433", "H 0.453 -3.725 -1.611", "H -0.385 -2.776 -0.660"], "intermediate 2": ["N -0.342 1.800 0.947", "Si -0.095 -0.088 1.360", "O -1.848 -0.171 1.489", "O 0.172 -1.771 1.692", "N 1.821 0.181 1.128", "F 0.105 0.348 2.996", "O -2.539 -0.395 -0.944", "P -1.103 -0.684 -1.541", "O -1.028 -2.222 -1.879", "O -0.862 0.090 -2.789", "O -0.099 -0.398 -0.402", "O 1.363 1.558 -3.230", "O -0.984 -3.678 0.261", "O 1.956 2.440 -0.732", "H -0.362 2.365 1.800", "H 0.389 2.196 0.333", "H -2.464 -0.308 0.074", "H 0.286 -1.965 2.632", "H 2.240 -0.673 0.750", "H 2.286 0.366 2.021", "H 2.073 0.947 0.483", "H -1.238 1.958 0.477", "H -1.055 -2.834 -1.064", "H -2.146 -0.923 2.020", "H 0.541 1.022 -3.084", "H 1.098 2.264 -3.839", "H -0.576 -2.997 0.872", "H -1.872 -3.843 0.612", "H 2.507 3.235 -0.771", "H 1.778 2.179 -1.672"], "saddle 3": ["N 1.573 -0.544 1.509", "Si 1.454 1.277 0.911", "O 0.642 1.709 2.315", "O 1.630 0.651 -0.656", "N 1.212 3.060 0.215", "F 2.996 1.606 1.373", "O -1.139 -1.535 0.903", "P -1.465 -0.420 -0.197", "O -2.875 -0.491 -0.665", "O -0.942 0.869 0.405", "O -0.503 -0.779 -1.444", "O -1.600 -3.997 0.119", "O -0.640 -3.416 -2.368", "O -1.627 3.283 -0.579", "H 1.857 -0.579 2.493", "H 2.253 -1.092 0.974", "H -0.310 1.534 2.253", "H -1.530 2.348 -0.270", "H 1.358 3.742 0.966", "H 0.255 3.229 -0.145", "H -1.775 3.217 -1.534", "H 1.862 3.314 -0.537", "H -1.286 -3.916 -0.818", "H 0.671 -1.045 1.446", "H -1.355 -2.484 0.631", "H 1.684 1.279 -1.391", "H 0.396 -0.379 -1.292", "H 0.247 -3.768 -2.539", "H -2.545 -4.203 0.056", "H -0.501 -2.472 -2.133"], "intermediate 3": ["N 1.037 -2.013 -1.305", "Si -0.404 -0.786 -1.665", "O 0.487 0.542 -1.258", "O -1.351 -1.628 -0.631", "N -1.845 0.422 -2.163", "F -0.371 -1.274 -3.225", "O -0.704 3.130 2.770", "P -0.095 2.106 1.873", "O 1.500 2.265 1.968", "O -0.462 0.651 2.092", "O -0.461 2.501 0.358", "O 2.671 0.465 0.319", "O -2.805 -0.137 1.026", "O 1.249 -1.385 1.625", "H 1.904 -1.807 -1.812", "H 1.255 -2.007 -0.296", "H 1.372 0.461 -0.819", "H 1.508 -1.794 2.464", "H -1.549 1.115 -2.859", "H -2.210 0.951 -1.363", "H 2.008 1.651 1.373", "H -2.643 -0.079 -2.568", "H 0.600 -0.666 1.856", "H 0.777 -2.975 -1.545", "H 2.399 -0.329 0.846", "H -2.015 -1.140 -0.071", "H -1.988 0.174 1.504", "H -3.329 -0.613 1.687", "H 3.614 0.373 0.119", "H -0.150 1.825 -0.299"], "saddle 4": ["N 1.999 0.402 -1.988", "Si 0.681 1.264 -1.086", "O -0.549 0.247 -1.253", "O 1.334 1.557 0.338", "N -1.404 3.079 0.143", "F 0.533 2.584 -1.980", "O 2.165 -1.923 -0.623", "P 1.001 -2.864 -0.456", "O 0.464 -3.065 0.929", "O -0.169 -2.444 -1.473", "O 1.370 -4.332 -0.996", "O -1.063 -1.300 2.201", "O -2.493 0.120 0.388", "O 0.198 1.084 2.611", "H 2.148 -0.549 -1.530", "H 1.780 0.235 -2.979", "H -1.357 0.236 -0.619", "H 0.854 1.403 1.219", "H -1.917 3.451 -0.659", "H -0.625 3.721 0.305", "H 1.813 -4.333 -1.861", "H 2.897 0.901 -1.964", "H -2.023 3.191 0.951", "H -0.358 -1.472 -1.458", "H -1.468 -1.762 2.950", "H -0.491 -1.973 1.731", "H -2.484 1.030 0.727", "H -2.071 -0.424 1.102", "H -0.504 1.725 2.802", "H -0.263 0.210 2.526"], "the products' complex": ["N -0.310 1.118 0.590", "Si -0.406 0.913 -1.351", "O 0.593 2.268 -1.404", "O 0.327 -0.580 -1.298", "N -3.370 -1.089 0.254", "F -0.512 0.861 -3.045", "O 2.453 0.291 1.187", "P 3.436 0.600 0.080", "O 3.151 2.088 -0.458", "O 4.896 0.498 0.360", "O 3.110 -0.357 -1.177", "O -1.508 -1.510 2.281", "O 0.895 -1.854 1.055", "O -2.071 1.030 -1.178", "H -0.905 0.466 1.110", "H -0.595 2.059 0.873", "H 0.755 2.595 -2.302", "H -2.709 -1.322 1.039", "H -3.469 -1.898 -0.369", "H -2.982 -0.284 -0.282", "H -1.688 -2.177 2.960", "H -4.291 -0.843 0.633", "H -0.615 -1.730 1.915", "H 0.656 0.971 0.934", "H 0.396 -1.081 -0.449", "H 2.213 2.228 -0.754", "H 1.371 -2.692 0.957", "H 1.585 -1.147 1.195", "H -2.550 1.058 -2.020", "H 2.142 -0.480 -1.336"]}, "run_times": ["search by a learned potential (OrbMol-v2) plus a model of solvation (30 atoms): 1,181 s on 32 vCPUs (AMD EPYC).", "convergence of saddles, with the descents to their ends, by B3LYP-D4 in C-PCM water, in PySCF, 7 runs (30 atoms): 554 to 1,342 s each on 16 vCPUs (AMD EPYC, Intel Xeon).", "relaxation of the lowest candidates by B3LYP-D4 in C-PCM water, in PySCF, 6 runs (30 atoms): 438 to 690 s each on 16 vCPUs (AMD EPYC, Intel Xeon).", "vibrations by B3LYP-D4 in C-PCM water, in PySCF, 9 runs (30 atoms): 740 to 1,432 s each on 32 vCPUs (AMD EPYC, Intel Xeon).", "def2-TZVPD single points in PySCF, in four functionals in SMD water, and in ωB97M-V also in C-PCM and a vacuum, 13 runs (30 atoms): 594 to 1,305 s each on 8 vCPUs (AMD EPYC, Intel Xeon).", "search by a learned potential (OrbMol-v2) plus a model of solvation, 2 runs (11 to 19 atoms): 59 to 689 s each on 16 vCPUs (Intel Xeon).", "relaxation of the lowest candidates by B3LYP-D4 in C-PCM water, in PySCF, 4 runs (2 to 11 atoms): 12 to 113 s each on 4 vCPUs (AMD EPYC, Intel Xeon).", "vibrations by B3LYP-D4 in C-PCM water, in PySCF, 4 runs (2 to 11 atoms): 7 to 155 s each on 4 vCPUs (AMD EPYC).", "relaxation of the lowest candidates by B3LYP-D4 in C-PCM water, in PySCF (19 atoms): 320 s on 8 vCPUs (AMD EPYC).", "vibrations by B3LYP-D4 in C-PCM water, in PySCF (19 atoms): 299 s on 16 vCPUs (AMD EPYC).", "search by a learned potential (OrbMol-v2) plus a model of solvation, 3 runs (2 to 9 atoms): 11 to 216 s each on 4 vCPUs (AMD EPYC).", "def2-TZVPD single points in PySCF, in four functionals in SMD water, and in ωB97M-V also in C-PCM and a vacuum, 5 runs (2 to 19 atoms): 11 to 360 s each on 4 vCPUs (AMD EPYC)."]}